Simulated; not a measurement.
{"formula": "Nd(IO3)3", "space_group": "P2_1/c", "property": "point defect", "of": {"defect": "Ca on Nd's site"}, "method": {"name": "HSE06 supercell at one k-point, with the atoms held where r²SCAN left them after a search in PBEsol, and corrected for its size", "program": "VASP 6.6.1, with our DFT code for the band gap and the permittivities, and pydefect 0.10.1 for the correction"}, "notes": ["Charges from +3 to −1 were calculated, in a supercell of 104 atoms whose images lie 10.7 Å apart. There, at one mean-value k-point, away from Γ, VASP relaxed 15 defect structures with PBEsol, and then, with r²SCAN, the best at each charge that the defect held. A relaxation stops, often at its first step in the second functional, once it is predicted to gain under 4 meV more in the first or 8 meV in the second, and that gain is counted. One that runs out of steps may have up to 50 meV left. The size correction (after Kumagai and Oba) uses a static permittivity of 8.8 to 15.2 by axis.", "This Ca has no valence electron left to give once the defect's charge is −1, so at +1 the further holes are on the host's atoms. Only the nearest neighbours are listed, so longer bonds may be left out.", "The remaining notes are on the crystal's structure and ground state.", "Nd is calculated as trivalent, with its 4f electrons held in the core, so their moment and levels are left out. Its PAW file is pslibrary's, regenerated with an added f projector that was set by agreement with VASP.", "The gap in r²SCAN is usually too narrow, but the 4f levels that are left out, above all Pr's and Tb's, can really lie inside a wide gap, and make the real one narrower still.", "The ground state's values with spin–orbit coupling are our DFT code's without it, plus the changes that VASP finds in r²SCAN, since our DFT code can't add it with our PAW files that hold 4f electrons in the core."], "caution": "Some of these results are doubtful; see the notes after them.", "structure": {"cell": {"a": 8.866, "b": 5.947, "c": 16.839, "beta": 114.56}, "sites": [["Nd", "4e", 0.1396, 0.2313, 0.0996], ["I", "4e", 0.0703, 0.1863, 0.3507], ["I", "4e", 0.3591, 0.6393, 0.5225], ["I", "4e", 0.4168, 0.5916, 0.801], ["O", "4e", 0.0609, 0.0528, 0.703], ["O", "4e", 0.0931, 0.0894, 0.458], ["O", "4e", 0.0952, 0.609, 0.67], ["O", "4e", 0.1349, 0.5975, 0.4911], ["O", "4e", 0.3338, 0.5892, 0.8829], ["O", "4e", 0.3428, 0.1834, 0.2548], ["O", "4e", 0.3595, 0.0859, 0.9471], ["O", "4e", 0.3702, 0.5003, 0.1329], ["O", "4e", 0.4028, 0.0304, 0.1194]], "relaxed_in": "r²SCAN", "starting_structure": "a calculated one from the Materials Project"}, "values": {"host_band_gap_eV": 4.91, "stable_charges": [1, -1], "transition_levels": [{"charges": "+1/-1", "above_valence_band_eV": 1.03, "below_conduction_band_eV": 3.88}]}, "ground_state": {"method": "r²SCAN", "program": "our DFT code", "energy_above_hull_meV_per_atom": 0, "magnetic_order_without_4f_moments": "none"}, "notes_on_the_results": {"notes": ["VASP then ran HSE06 on four of the defect's structures and on the perfect cell, with the atoms held. Those are the states that were stable in r²SCAN or might become so, and the hybrid hasn't tested any other charge. The valence-band top is the perfect cell's highest level, moved by r²SCAN's step from its k-point to the true top, and the gap of 4.9 eV is HSE06's by our DFT code. These values leave out spin–orbit coupling, which narrows the ground state's gap by 0.09 eV. The 4f electrons of Nd are held in the core, so any band edge, level or trapping that they would bring is left out.", "As the Fermi level rises through the gap, the defect's charge goes from +1 to −1. (+1/−1) lies 1.03 eV above the valence-band top and 3.88 eV below the conduction-band bottom. It takes more than one electron at once (negative U), and there the charge 0 lies 0.62 eV higher.", "Counting from the valence-band top, the study from r²SCAN's energies, in the same gap, has (+1/−1) at 1.06 eV.", "At a charge of −1, it has 9 O at 2.41 to 2.93 Å, where Nd had 9 O at 2.41 to 2.84 Å. At a charge of +1, it has 8 O at 2.35 to 2.79 Å, where Nd had 9 O at 2.41 to 2.84 Å (of which 1 O is now 2.91 Å away), and lies 0.3 Å off the site, and one O atom has moved 1.2 Å off its site, and two O have formed a bond of 1.46 Å.", "At a charge of +1, HSE06 leaves a force of 1.1 eV/Å, net of any in the perfect cell, on an atom, so that state might gain up to some tenths of an eV by relaxing.", "HSE06 often makes so wide a gap too narrow, by a few tenths of an eV or, in the widest, by over 2 eV, so levels may lie further from one edge or both than is given, and one just inside the true gap may be missed."], "on_the_method": {"known_error": "Only two deep acceptors' levels were checked, which were 0.06 and 0.13 eV deeper than measured."}}, "run_times": {"this_property": ["Our DFT code, r²SCAN single point (52 atoms, 12 k-points): 10 s on 16 vCPUs (AMD EPYC).", "Our DFT code, HSE06 single point with band energies (52 atoms, 8 k-points, bands at 2 k-points): 5.0 min on 32 vCPUs (Intel Xeon).", "Our DFT code, r²SCAN single point with band energies (52 atoms, 30 k-points, bands at 4 k-points): 18 s on 16 vCPUs (Intel Xeon).", "Our DFT code, r²SCAN DFPT Γ-point phonons, permittivity and Born charges with their ground state (52 atoms, 12 k-points, 48-point k-mesh for the field's response in a reduced basis): 86 min on 16 vCPUs (AMD EPYC).", "pydefect, finite-size charge corrections, 26 runs: 2 to 6 s each on 4 vCPUs, summing to 71 s.", "Its runs, timed or not, include those on the perfect crystal, and the semilocal search for the defect's structures."]}}